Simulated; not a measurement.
{"material": "amorphous Si₈₅Sc₁₅ oxynitride with 27% N", "family": "silicate, aluminate and oxynitride glasses", "design": {"Al": 0, "Mg": 0, "Sr": 0, "La": 0, "Y": 0, "Sc": 15, "Ta": 0, "Ti": 0, "nitrogen": 27}, "nominal_atomic_percent": {"Si": 31.53, "Sc": 5.56, "O": 45.92, "N": 16.98}, "method": "A learned potential (a NEP fitted to r²SCAN) cooled 16 melts of about 399 atoms from 4161 K at 7 K/ps in LAMMPS. Anions were kept from pairing in the melts, and any percentage of N in the name is of the anions. The densities and neighbours are the potential's, at 300 K, over the 16 that stayed amorphous. The mean coordination counts the anions around a cation, which lie within 2.75 Å of Sc and 2.1 Å of Si, or 0.1 Å more for nitrogen. The neighbours are counted in the same way. The rest are means over small cells, which the potential quenched faster. r²SCAN in the DFT code relaxed the atoms without spin, in a cell whose volume the potential had set, and HSE06 was run on the result. A gap lies between a cell's highest filled and lowest empty levels at Γ, so tail and defect states count. The formation energy is from the elements' crystals and O₂ and N₂ molecules, with no correction. The quench is many orders of magnitude faster than any real melt's, and the glass has no hydrogen or pores, so a deposited film may be denser or lighter. This composition may crystallise, unmix or lose nitrogen when it is really melted.", "check_against_measurements": {"summary": "This method's density was compared with 56 measurements on bulk silicate, aluminate and oxynitride glasses, of which 23 were new after the potential's last refit. It was 4% low on average and 11% low at worst, in the only glass with Ta, and a change between two glasses was off by 3.7% (root mean square). Only one glass had Ti, and every one with nitrogen also had Mg, Sr, Sc, Y or La. The number density is the same quantity over the known mean mass, so it has the same errors. No deposited film was compared, and nor was any gap, formation energy or coordination number.", "properties": {"density": {"bar": "met", "least_change_taken_as_resolved": "8%"}, "number density": {"bar": "met", "least_change_taken_as_resolved": "8%"}}}, "density_g_per_cm3": {"mean": 2.67, "standard_error": 0.007}, "atoms_per_nm3": {"mean": 76.268, "standard_error": 0.195}, "mean_coordination": {"mean": 4.199, "standard_error": 0.006}, "formation_energy_ev_per_atom": {"mean": -2.431, "standard_error": 0.012}, "r2scan_gap_ev": {"mean": 3.375, "standard_error": 0.13}, "hse06_gap_ev": {"mean": 4.529, "standard_error": 0.15}, "each_glass_density_g_per_cm3": [2.713, 2.68, 2.721, 2.688, 2.643, 2.635, 2.633, 2.654, 2.684, 2.647, 2.678, 2.694, 2.645, 2.672, 2.662, 2.67], "neighbours": {"Sc": {"O": {"number": 3.983, "distance_angstrom": 2.166}, "N": {"number": 1.324, "distance_angstrom": 2.249}}, "Si": {"O": {"number": 2.573, "distance_angstrom": 1.638}, "N": {"number": 1.431, "distance_angstrom": 1.732}}}, "small_cells": {"asked": 6, "relaxed": 6, "with_hse06": 6, "whose_relaxation_ended_early": 0, "with_crystalline_order": 0}, "run_times": ["a learned potential's quench at 7 K/ps in LAMMPS, 4 melts to a run, 4 runs (399 to 402 atoms): 5,190 to 5,293 s each on 4 vCPUs (AMD EPYC).", "a learned potential's quench of 6 small cells in LAMMPS (81 atoms): 215 s on 4 vCPUs (AMD EPYC).", "r²SCAN relaxation, 6 runs (78 to 81 atoms): 31 to 63 s each on 16 vCPUs (AMD EPYC).", "r²SCAN single point, 6 runs (78 to 81 atoms): 5 to 13 s each on 16 vCPUs (AMD EPYC).", "HSE06 single point, 6 runs (78 to 81 atoms): 12 to 22 s each on 16 vCPUs (AMD EPYC)."]}